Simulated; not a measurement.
{"formula": "Sr3MgGe2O8", "space_group": "C2/c", "property": "refractive index and optical absorption", "method": {"name": "r²SCAN by independent particles, moved to HSE06's gap, without excitons, local fields, phonons or spin–orbit coupling", "program": "dft", "known_error": "In our tests on 54 crystals with direct gaps over 1.2 eV, it missed the refractive index measured below the gap by 3% on average, while Abbe numbers were about a quarter too high, and absorption near the edge was often only half the measured."}, "notes": ["The remaining notes are on the crystal's structure and ground state.", "The gap in r²SCAN is typically 20 to 30% too narrow, by our tests."], "structure": {"cell": {"a": 9.614, "b": 5.608, "c": 14.072, "beta": 90.97}, "sites": [["Sr", "4e", 0, 0.0624, 0.25], ["Sr", "8f", 0.1732, 0.4804, 0.5846], ["Mg", "4a", 0, 0, 0], ["Ge", "8f", 0.1592, 0.4819, 0.8616], ["O", "8f", 0.0609, 0.2234, 0.8812], ["O", "8f", 0.0748, 0.2878, 0.4259], ["O", "8f", 0.1784, 0.4051, 0.2484], ["O", "8f", 0.1826, 0.0507, 0.075]], "relaxed_in": "r²SCAN", "starting_structure": "a guess, made by putting other elements into another crystal's structure, and relaxing or resizing it with learned potentials"}, "values": {"refractive_index_at_long_wavelengths": 1.77, "electronic_permittivity": 3.12, "refractive_index_at_589_nm": 1.79, "refractive_index_at_589_nm_by_polarisation": {"along a": 1.78, "along b": 1.79, "along c": 1.8}, "birefringence_at_long_wavelengths": 0.025, "birefringence_at_589_nm": 0.026, "abbe_number": 52, "onset_of_direct_absorption_at_1_per_μm_eV": 5.81, "onset_above_band_gap_eV": 0.15, "onset_of_direct_absorption_at_10_per_μm_eV": 6.44, "direct_absorption_at_589_nm_per_μm": 0, "efficiency_of_an_ideal_solar_cell_0.5_μm_thick_by_direct_absorption_percent": 0.0}, "ground_state": {"method": "r²SCAN", "program": "dft", "energy_above_hull_meV_per_atom": 1, "magnetic_order": "none"}, "notes_on_the_results": {"notes": ["Every transition is moved up by 1.04 eV, which makes the least direct gap 5.66 eV, as in HSE06. That is also its band gap.", "The transition across r²SCAN's least direct gap, at Γ, is forbidden or nearly so: its Kane energy 2|p|²/m is under 0.01 eV. The first transition at that point whose mean Kane energy is 1 eV or more lies 0.12 eV higher.", "Some polarisation reaches 1 per μm at 5.78 eV, and at 6.01 eV all of them do, a spread of 0.23 eV. The first polarisation lies at 8° from a and the last at 20° from c, 78° apart.", "Up to 13 eV, the mean ε₂, smoothed by 0.1 eV, has a peak of 4.4 at 9.1 eV.", "The onsets share the error of HSE06's gap. In our tests on crystals other than halides to which it gave 4 to 6 eV, HSE06 missed 14 measured band gaps by 0.4 eV on average, nearly always too narrow, and 28 edges of absorption by as much, either way."]}, "run_times": {"this_property": ["HSE06 single point with band energies (28 atoms, 24 k-points, bands at 3 k-points): 54 s on 16 vCPUs (AMD EPYC).", "r²SCAN single point with independent-particle optics, 2 runs (28 atoms, 42 k-points): 45 s (1 k-point for the optics, 82 empty bands) and 17 min (112 empty bands, k·p interpolation between the k-points) on 4 vCPUs (AMD EPYC).", "Together these used 86 vCPU-minutes."]}}